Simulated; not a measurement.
{"formula": "LaNi5In7", "space_group": "Imm2", "property": "electric field gradients and quadrupole couplings", "method": {"name": "r²SCAN", "program": "our DFT code", "known_error": "In our tests on 74 crystals, 83 quadrupole couplings of various elements lay typically 10% from the measured ones, and within 25% four times in five, though small ones can be far off."}, "notes": ["The gradients are for atoms at rest. Vzz is the tensor's principal value of largest size. A coupling is the size of eQVzz/h, for the isotope's tabulated quadrupole moment Q (Stone, IAEA, INDC(NDS)-0833, 2021). A site's number counts its element's sites in the structure's order.", "Spin–orbit coupling is left out, which can move the gradients at and beside In. In our tests it moved some heavy elements' by next to nothing, and Bi's in Bi₂Se₃ by over half."], "caution": "Some of these results are doubtful; see the notes after them.", "structure": {"cell": {"a": 5.401, "b": 9.339, "c": 9.27}, "sites": [["La", "2a", 0, 0, 0], ["Ni", "2b", 0, 0.5, 0.2731], ["Ni", "8e", 0.2429, 0.2523, 0.7538], ["In", "2a", 0, 0, 0.3483], ["In", "2a", 0, 0, 0.6697], ["In", "2b", 0, 0.5, 0.7351], ["In", "4d", 0, 0.2991, 0.4875], ["In", "4d", 0, 0.3417, 0.0265]], "relaxed_in": "r²SCAN", "starting_structure": "a calculated one from the Alexandria database"}, "values": {"sites": {"La": {"Vzz_1e21_V_per_m2": 5.22, "asymmetry": 0.26, "isotope": "139La", "quadrupole_coupling_size_MHz": 26.0, "highest_NQR_line_MHz": 5.54}, "Ni1": {"Vzz_1e21_V_per_m2": -2.14, "asymmetry": 0.37, "isotope": "61Ni", "quadrupole_coupling_size_MHz": 8.4, "highest_NQR_line_MHz": 4.29}, "Ni2": {"Vzz_1e21_V_per_m2": -1.32, "asymmetry": 0.43, "isotope": "61Ni", "quadrupole_coupling_size_MHz": 5.18, "highest_NQR_line_MHz": 2.67}, "In1": {"Vzz_1e21_V_per_m2": 9.08, "asymmetry": 0.15, "Vzz_axis": "along a", "isotope": "115In", "quadrupole_coupling_size_MHz": 169, "highest_NQR_line_MHz": 28.2}, "In2": {"Vzz_1e21_V_per_m2": 3.35, "asymmetry": 0.48, "Vzz_axis": "along a", "isotope": "115In", "quadrupole_coupling_size_MHz": 62.5, "highest_NQR_line_MHz": 10.2}, "In3": {"Vzz_1e21_V_per_m2": 13.4, "asymmetry": 0.44, "Vzz_axis": "along c", "isotope": "115In", "quadrupole_coupling_size_MHz": 250, "highest_NQR_line_MHz": 41.1}, "In4": {"Vzz_1e21_V_per_m2": 10.5, "asymmetry": 0.75, "Vzz_axis": "along b", "isotope": "115In", "quadrupole_coupling_size_MHz": 195, "highest_NQR_line_MHz": 31.1}, "In5": {"Vzz_1e21_V_per_m2": 10.5, "asymmetry": 0.53, "Vzz_axis": "along a", "isotope": "115In", "quadrupole_coupling_size_MHz": 196, "highest_NQR_line_MHz": 31.9}}}, "ground_state": {"method": "r²SCAN", "program": "our DFT code", "energy_above_hull_meV_per_atom": 109, "magnetic_order": "none"}, "notes_on_the_results": {"notes": ["By Löwdin's projections, In3's p orbital along the axis of Vzz holds 0.66 electrons, and the two across it 0.83 each on average; In4's p orbital along the axis of Vzz holds 0.66 electrons, and the two across it 0.82 each on average; In5's p orbital along the axis of Vzz holds 0.62 electrons, and the two across it 0.80 each on average. These counts move charge from anions to cations, so they compare only between sites with like neighbours, and to about 0.03 electron. In our tests an imbalance of under 0.2 electron followed the gradient poorly.", "The gradient at Ni1 and Ni2 is less sure than the known error says. In our repeats of gradients over 0.3 × 10²¹ V/m² that passed our other checks, our DFT code's and VASP's sizes differed by over a quarter at 17 of 48 sites of Ni and 12 of 44 of Ir, against 4% of all others.", "At La, Ni1 and Ni2, a coarser mesh of k-points may change the gradient by up to a quarter, or by 0.04 × 10²¹ V/m² where it is small."]}, "run_times": {"this_property": ["Our DFT code, r²SCAN single point with electric field gradients, 2 runs (13 atoms): 33 s (384 k-points) and 69 s (864 k-points) on 16 vCPUs (Intel Xeon).", "Our DFT code, r²SCAN single point (13 atoms, 384 k-points): 51 s on 16 vCPUs (Intel Xeon).", "Together these used 41 vCPU-minutes."]}}